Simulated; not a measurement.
{"formula": "Sr3TiTaO7", "space_group": "Imm2", "property": "plasma frequency and Fermi velocity", "method": {"name": "r²SCAN+U (U = 1.4 eV on Ti)", "program": "The DFT code and BoltzTraP2 26.3.1", "known_error": "In our tests on 28 metals, its plasma frequencies missed the measured ones by 13% in the median and were mostly too high, most of all in the magnets Fe and FeSn, at 1.7 and 2.6 times the measured."}, "notes": ["BoltzTraP2 interpolated the bands from 554 irreducible k-points. The sums over the Fermi surface are at 300 K, without spin–orbit coupling. The plasma frequency is Drude's, unscreened. All electrons are taken to have one mean free path λ, which isn't calculated. Correlations that make electrons heavier are left out.", "These figures depend on the U, and this method can leave a real Mott insulator metallic.", "These are the figures of the magnetic order that is given, and can change much with that order.", "The remaining notes are on the crystal's structure and ground state.", "r²SCAN+U can choose the wrong magnetic order, or give one to a crystal that really has none.", "A U can give moments to a compound with one d electron that really has none, as it does the metal SrVO₃, and VO₂, whose ions really pair.", "With a U, an order of the d orbitals can distort a crystal far more than it really does."], "caution": "The crystal's structure or ground state is in some doubt; see the notes after the results.", "structure": {"cell": {"a": 3.965, "b": 3.99, "c": 20.659}, "sites": [["Sr", "2a", 0, 0, 0], ["Sr", "2a", 0, 0, 0.1726], ["Sr", "2a", 0, 0, 0.3713], ["Ti", "2a", 0, 0, 0.5827], ["Ta", "2a", 0, 0, 0.7799], ["O", "2a", 0, 0, 0.4862], ["O", "2a", 0, 0, 0.686], ["O", "2a", 0, 0, 0.8777], ["O", "2b", 0, 0.5, 0.0886], ["O", "2b", 0, 0.5, 0.2819], ["O", "2b", 0, 0.5, 0.5861], ["O", "2b", 0, 0.5, 0.7821]], "relaxed_in": "r²SCAN+U (U = 1.4 eV on Ti)", "starting_structure": "a calculated one, made by putting other elements into a structure from the Materials Project or the Crystallography Open Database and relaxing it with the learned potential PET-OMat"}, "values": {"plasma_frequency_eV": 2.34, "rms_fermi_velocity_1e5_m_per_s": 5.13, "resistivity_times_mean_free_path_1e-16_ohm_m2": 51.0, "lowest_plasma_frequency_eV": 0.3, "highest_plasma_frequency_eV": 3.12, "resistivity_times_mean_free_path_along_best_axis_1e-16_ohm_m2": 26.5, "resistivity_times_mean_free_path_along_worst_axis_1e-16_ohm_m2": 845, "spin_polarisation_of_current_percent": 35}, "ground_state": {"method": "r²SCAN+U", "program": "dft", "energy_above_hull_meV_per_atom": 23, "magnetic_order": "ferromagnetic", "kind_of_order_is_decided_in_this_method": false}, "notes_on_the_results": {"notes": ["The plasma frequency is 3.12 eV along b, 2.57 along a and 0.30 along c, with a root mean square of 2.34.", "The resistivity times λ is 26.5 × 10⁻¹⁶ Ω m² along b, 50.1 along a and 845 along c, with a harmonic mean of 51.0.", "The mean plasma frequency is 1.92 eV for the majority spin and 1.33 eV for the minority spin, which add in squares. In these sums the two spins have 0.09 and 0.01 states per eV and atom, with root-mean-square velocities of 4.53 and 8.06 × 10⁵ m/s. With one relaxation time, the current's spin polarisation is 35%, in favour of the majority spin.", "The remaining notes are on the crystal's structure and ground state.", "The crystal's structure is within 0.1 Å of space group I4mm.", "The crystal's relaxation began in space group I4mm with 12 atoms in the primitive cell, and didn't keep that symmetry.", "The magnetic order is undecided, since the lowest states are too close to rank with confidence.", "The ground state's Fermi level lies about 1.2 eV above a gap of about 2.3 eV, with 1 electron between them for every 12 atoms.", "The crystal comes out as a metal with its U, which suits insulators: a U favours moments, and an order of charges or orbitals that would open a gap can be missed."]}, "run_times": {"this_property": ["r²SCAN+U single point with band energies, 5 runs (12 atoms, 1,600 k-points, spin-polarised): from 69 s to 1.7 min (both of those: bands at 320 k-points) on 16 vCPUs (AMD EPYC), summing to 7.2 min.", "BoltzTraP2, band interpolation and Boltzmann transport, 3 runs (12 atoms, 8 bands): from 4 s (93 irreducible k-points) to 5 s (554 irreducible k-points) on 4 vCPUs (AMD EPYC), summing to 13 s.", "Together these used 1.9 vCPU-hours."]}}